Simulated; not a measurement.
{"formula": "Cu2AsSe2S", "space_group": "Cmc2_1", "property": "plasma frequency and Fermi velocity", "method": {"name": "r²SCAN", "program": "The DFT code and BoltzTraP2 26.3.1", "known_error": "In our tests on 28 metals, its plasma frequencies missed the measured ones by 13% in the median and were mostly too high, most of all in the magnets Fe and FeSn, at 1.7 and 2.6 times the measured."}, "notes": ["BoltzTraP2 interpolated the bands from 336 irreducible k-points. The sums over the Fermi surface are at 300 K, without spin–orbit coupling. The plasma frequency is Drude's, unscreened. All electrons are taken to have one mean free path λ, which isn't calculated. Correlations that make electrons heavier are left out."], "structure": {"cell": {"a": 11.201, "b": 7.502, "c": 6.293}, "sites": [["Cu", "8b", 0.1687, 0.1563, 0], ["As", "4a", 0, 0.31, 0.4935], ["Se", "8b", 0.1751, 0.148, 0.6234], ["S", "4a", 0, 0.2574, 0.1452]], "relaxed_in": "r²SCAN", "starting_structure": "a calculated one from the Alexandria database"}, "values": {"plasma_frequency_eV": 2.35, "rms_fermi_velocity_1e5_m_per_s": 2.86, "resistivity_times_mean_free_path_1e-16_ohm_m2": 26.8, "lowest_plasma_frequency_eV": 1.74, "highest_plasma_frequency_eV": 2.98, "resistivity_times_mean_free_path_along_best_axis_1e-16_ohm_m2": 17.5, "resistivity_times_mean_free_path_along_worst_axis_1e-16_ohm_m2": 46.5}, "ground_state": {"method": "r²SCAN", "program": "dft", "energy_above_hull_meV_per_atom": 51, "magnetic_order": "none"}, "notes_on_the_results": {"notes": ["The plasma frequency is 2.98 eV along c, 2.17 along a and 1.74 along b, with a root mean square of 2.35. On their own k-mesh, these sums have 0.57 states per eV and atom at the Fermi level.", "The resistivity times λ is 17.5 × 10⁻¹⁶ Ω m² along c, 30.2 along a and 46.5 along b, with a harmonic mean of 26.8."]}, "run_times": {"this_property": ["r²SCAN single point with band energies, 5 runs (12 atoms, 180 k-points): from 19 s (bands at 58 k-points) to 42 s (bands at 336 k-points) on 16 vCPUs (AMD EPYC), summing to 2.7 min.", "BoltzTraP2, band interpolation and Boltzmann transport, 3 runs (12 atoms, 5 bands): from 2 s (58 irreducible k-points) to 3 s (336 irreducible k-points) on 4 vCPUs (Intel Xeon), summing to 7 s.", "Together these used 44 vCPU-minutes."]}}